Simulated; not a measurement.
{"formula": "La3P2Te", "space_group": "P-3m1", "property": "plasma frequency and Fermi velocity", "method": {"name": "r²SCAN+rVV10", "program": "The DFT code and BoltzTraP2 26.3.1", "known_error": "In our tests on 28 metals, its plasma frequencies missed the measured ones by 13% in the median and were mostly too high, most of all in the magnets Fe and FeSn, at 1.7 and 2.6 times the measured."}, "notes": ["BoltzTraP2 interpolated the bands from 303 irreducible k-points. The sums over the Fermi surface are at 300 K, without spin–orbit coupling. The plasma frequency is Drude's, unscreened. All electrons are taken to have one mean free path λ, which isn't calculated. Correlations that make electrons heavier are left out."], "values": {"plasma_frequency_eV": 3.01, "rms_fermi_velocity_1e5_m_per_s": 6.27, "resistivity_times_mean_free_path_1e-16_ohm_m2": 34.3, "lowest_plasma_frequency_eV": 1.66, "highest_plasma_frequency_eV": 3.5, "resistivity_times_mean_free_path_along_best_axis_1e-16_ohm_m2": 25.6, "resistivity_times_mean_free_path_along_worst_axis_1e-16_ohm_m2": 106}, "structure": {"cell": {"a": 4.333, "c": 10.893}, "sites": [["La", "1a", 0, 0, 0], ["La", "2d", "1/3", "2/3", 0.3038], ["P", "2d", "1/3", "2/3", 0.8395], ["Te", "1b", 0, 0, 0.5]], "relaxed_in": "r²SCAN+rVV10", "starting_structure": "a calculated one from the Open Quantum Materials Database"}, "ground_state": {"method": "r²SCAN+rVV10", "program": "dft", "energy_above_hull_meV_per_atom": 0, "magnetic_order": "none"}, "notes_on_the_results": {"notes": ["The plasma frequency is 3.50 eV in the ab plane and 1.66 along c, with a root mean square of 3.01. On their own k-mesh, these sums have 0.26 states per eV and atom at the Fermi level.", "The resistivity times λ is 25.6 × 10⁻¹⁶ Ω m² in the ab plane and 106 along c, with a harmonic mean of 34.3."]}, "run_times": {"this_property": ["r²SCAN+rVV10 single point with band energies (6 atoms, 243 k-points, bands at 60 k-points): 13 s on 4 vCPUs (AMD EPYC).", "r²SCAN+rVV10 single point with band energies, 4 runs (6 atoms, 243 k-points): from 8 s (bands at 119 k-points) to 11 s (bands at 320 k-points) on 16 vCPUs (AMD EPYC), summing to 38 s.", "BoltzTraP2, band interpolation and Boltzmann transport, 3 runs (6 atoms, 2 bands): from 3 s (60 irreducible k-points) to 3 s (303 irreducible k-points) on 4 vCPUs (Intel Xeon), summing to 9 s.", "Together these used 12 vCPU-minutes."]}}